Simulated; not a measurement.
{"formula": "BaZrO3", "space_group": "I4/mcm", "property": "point defect", "of": {"defect": "La on Ba's site"}, "method": {"name": "r²SCAN supercell at one k-point, searched from several starting structures in PBEsol, relaxed in VASP, given its energies by single points in our DFT code, corrected for its size, and set against HSE06's band edges", "program": "VASP 6.6.1 for the supercells' structures, with our DFT code for their energies, our DFT code for the band edges and the permittivity, and pydefect 0.10.1 for the correction", "known_error": "Twenty donors' levels were 0.15 eV from measured ones on average, but the seven deeper than 0.1 eV were 0.4 off and the worst 1.4; formation energies were 0.5 eV off for Schottky and Frenkel pairs, nearly all in halides, and a like calculation of neutral oxygen vacancies was 0.8 eV off. All those tests but the oxygen vacancies' had VASP's energies for the supercells, and not our DFT code's. The cells weren't relaxed again in our DFT code, which would usually change the energies only slightly."}, "notes": ["Charges from +1 to −1 were calculated, in a supercell of 60 atoms whose images lie 10.3 Å apart. There, at one mean-value k-point, away from Γ, VASP relaxed eight defect structures with PBEsol, and then, with r²SCAN, the best at each charge that the defect held. A relaxation stops, often at its first step in the second functional, once it is predicted to gain under 4 meV more in the first or 8 meV in the second, and that gain is counted. One that runs out of steps may have up to 50 meV left. The size correction (after Kumagai and Oba) uses a static permittivity of 53.", "The remaining notes are on the crystal's structure and ground state.", "The gap in r²SCAN is typically 20 to 30% too narrow, by our tests."], "caution": "Some of these results are doubtful; see the notes after them.", "structure": {"cell": {"a": 5.946, "c": 8.412}, "sites": [["Ba", "4b", 0, 0.5, 0.25], ["Zr", "4c", 0, 0, 0], ["O", "4a", 0, 0, 0.25], ["O", "8h", 0.2429, 0.7429, 0]], "relaxed_in": "r²SCAN", "starting_structure": "a calculated one from the Materials Project"}, "values": {"host_band_gap_eV": 4.7, "stable_charges": [1, 0], "further_charges_may_be_stable": true, "transition_levels": [{"charges": "+1/0", "above_valence_band_eV": null, "below_conduction_band_eV": null}], "formation_energy_with_fermi_level_at_valence_band_top_eV": {"+1": -3.77, "0": null}, "formation_energy_with_fermi_level_in_mid_gap_eV": -1.42, "growth_for_these_energies": {"favours_the_defect": "most", "chemical_potentials_from_elements_at_0_K_eV": {"La": -0.5, "Ba": -0.48}, "in_equilibrium_with": ["solid La₂O₃ from the Materials Project", "solid Zr₃O from the Materials Project", "solid La₂Zr₂O₇ from the Materials Project"]}, "unpaired_electrons": {"+1": 0, "0": 1}}, "ground_state": {"method": "r²SCAN", "program": "our DFT code", "energy_above_hull_meV_per_atom": 0, "magnetic_order": "none"}, "notes_on_the_results": {"notes": ["Aligned by the mean electrostatic potential, HSE06's valence-band top lies 0.72 eV below r²SCAN's, and its conduction-band bottom 0.28 eV above r²SCAN's, whose gap is 3.69 eV with the supercell's settings. Unless it is said below, a deep level stays put while those edges move, so its depth changes by that edge's shift.", "The formation energies and levels are from single points in our DFT code with r²SCAN, at the same k-point, on the structures that VASP relaxed: the perfect cell's and the defect's at a charge of +1, and also as the trapped electron distorts it. The elements' energies are our DFT code's too, as the chemical potentials are. The structures, the spins, the orbitals that decide which states count and the relaxation that follows a capture are VASP's. So are r²SCAN's own gap and band edges above.", "It isn't known whether the defect can turn negative.", "At a charge of +1, it has 11 O at 2.54 to 3.17 Å, where Ba had 12 O at 2.93 to 3.02 Å (of which 1 O is now 3.22 Å away). At a charge of 0 the defect has the localised electron. 94% of its orbital is on one La. The La's 12 bonds to O, of 2.54 to 3.22 Å, change by between −0.20 and +0.34 Å.", "The following capture's numbers are only for information, and aren't settled, since the energy of one of its two charges isn't. At a charge of 0 the defect can capture a hole from the valence-band top, which frees 4.20 eV. The atoms then move, by 3.4 amu^½ Å in mass-weighted distance, and give 0.88 eV to phonons, so the emission peaks at 3.32 eV. Of that relaxation, 0.42 eV is the correction for the cell's size, mostly for the ions' polarisation beyond it. The motion and its forces are only those within the cell. By the forces that set off that motion, the phonons' mean energy is 47 meV, and so the Huang–Rhys factor is 19. That makes the band 0.48 eV wide at half its height in the cold, and 0.57 eV at 300 K. The two states' parabolas cross 3.1 eV up, which is the classical barrier to capture without light. Any error in HSE06's gap passes into these energies.", "Where La has a partly filled d or f shell, its levels are less sure, since r²SCAN misplaces such a shell. At a charge of −1 the extra electrons spread widely from each of the search's usual starting structures that settled in PBEsol, whose conduction band lies too low. So four distorted starting structures were relaxed again at a k-point where that band lies 0.16 eV higher. None gave a settled structure with those electrons localised in the gap. A DX centre isn't ruled out.", "At a charge of 0 the electron settles on La, whose empty 4f levels r²SCAN puts too low, so that charge's energy and levels aren't settled.", "These numbers aren't settled, and are only for information. With the Fermi level at the valence-band top, the formation energy came out at 0.43 eV at a charge of 0. A localised carrier's energy is from an orbital of the distorted cell without it, and moves with its band edge from r²SCAN to HSE06. Counted from the valence-band top, the runs put the level (+1/0) at 4.20 eV.", "O₂ is taken as no richer than at 1000 K and 1 bar, and all else is at 0 K. With the Fermi level less than 3.77 eV above the valence-band top its energy is below zero, so it would form until it had pushed the Fermi level back.", "Only the nearest neighbours are listed, so longer bonds may be left out. HSE06 often makes so wide a gap too narrow, by a few tenths of an eV or, in the widest, by over 2 eV, so levels may lie further from one edge or both than is given, and one just inside the true gap may be missed. The edges' error also passes into the formation energies of charged states, and of those with a shallow or localised carrier.", "Since r²SCAN puts La's 4f levels too low, the charge of 0 may not be stable at all."]}, "run_times": {"this_property": ["Our DFT code, r²SCAN single point, 5 runs: from 7 s (10 atoms, 75 k-points) to 45 s (60 atoms, 1 k-point, charged cell) on 4 vCPUs, summing to 2.1 min.", "Our DFT code, HSE06 single point (10 atoms, 75 k-points): 12 s on 16 vCPUs (AMD EPYC).", "Our DFT code, r²SCAN single point with band energies, 2 runs (10 atoms, 5×5×5 k-mesh): 5 s (bands at 4 k-points) and 11 s (bands at 16 k-points) on 4 vCPUs.", "Our DFT code, r²SCAN DFPT Γ-point phonons, permittivity and Born charges with their ground state (10 atoms, 75 k-points, further k-points of its own for the field's response): 11 s on 16 vCPUs (AMD EPYC).", "pydefect, finite-size charge corrections, 13 runs: 2 to 6 s each on 4 vCPUs, summing to 32 s.", "Its runs, timed or not, include those on the perfect crystal, and any on an element, but not those behind its hull of competing phases."]}}